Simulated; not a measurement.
{"formula": "KSrBO3", "space_group": "P6_3/mmc", "property": "effective masses", "method": {"name": "r²SCAN without spin–orbit coupling or phonons, as the bare bands' conductivity masses, averaged over each edge's carriers at 300 K", "program": "The DFT code and BoltzTraP2 26.3.1", "known_error": "In our tests against HSE06 with spin–orbit coupling, r²SCAN's mean masses were 8% off for the electrons of 12 semiconductors and 13% off for the holes of nine, which were mostly too light."}, "notes": ["A carrier's mass is the harmonic mean over directions.", "The distance to the next band is the least at one k-point, among the states within 0.1 eV of the edge.", "The remaining notes are on the crystal's structure and ground state.", "The gap in r²SCAN is typically 20 to 30% too narrow, by our tests."], "structure": {"cell": {"a": 5.619, "c": 6.705}, "sites": [["K", "2c", "1/3", "2/3", 0.25], ["Sr", "2a", 0, 0, 0], ["B", "2d", "1/3", "2/3", 0.75], ["O", "6h", 0.8091, 0.6182, 0.25]], "relaxed_in": "r²SCAN", "starting_structure": "a calculated one from the Alexandria database"}, "values": {"electron_mass_mₑ": 0.53, "electron_masses_by_direction_mₑ": {"in the ab plane": 0.66, "along c": 0.38}, "electron_density_of_states_mass_mₑ": 0.54, "effective_density_of_conduction_states_at_300_K_per_cm3": 1e+19, "conduction_bottom_at": "Γ", "distance_to_the_next_conduction_band_eV": 2.36, "hole_mass_mₑ": 2.1, "hole_masses_by_direction_mₑ": {"in the ab plane": 1.5, "along c": 14}, "hole_density_of_states_mass_mₑ": 3.0, "effective_density_of_valence_states_at_300_K_per_cm3": 1.3e+20, "valence_top_at": "Γ", "distance_to_the_next_valence_band_eV": 0.0}, "ground_state": {"method": "r²SCAN", "program": "dft", "energy_above_hull_meV_per_atom": 17, "magnetic_order": "none"}, "run_times": {"this_property": ["r²SCAN single point with band energies, 3 runs (12 atoms, 4×4×4 k-mesh): from 8 s (bands at 40 k-points) to 11 s (bands at 77 k-points) on 4 vCPUs (AMD EPYC), summing to 29 s.", "r²SCAN single point with band energies, 2 runs (12 atoms, 4×4×4 k-mesh, bands at 320 k-points): 8 to 9 s each on 16 vCPUs (AMD EPYC).", "BoltzTraP2, band interpolation and Boltzmann transport (12 atoms, 3 bands, 141 irreducible k-points): 4 s on 4 vCPUs (AMD EPYC).", "Together these used 6.7 vCPU-minutes."]}}